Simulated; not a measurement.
{"formula": "La6Ru2Sn", "space_group": "C2/m", "property": "Mössbauer parameters", "of": {"nucleus": "119Sn"}, "method": {"name": "r²SCAN", "program": "dft", "known_error": "In our tests its isomer shifts missed 27 measured ones by 0.12 mm/s on average, and its splittings were typically a quarter off, and too large for tin(II)."}, "notes": ["The parameters are for atoms at rest. Velocities are for the γ ray of 23.87 keV. The splitting has the sign of eQVzz, for the excited level's tabulated quadrupole moment Q of −132 mb (Stone, IAEA, INDC(NDS)-0833, 2021).", "The isomer shift is against CaSnO₃ or SnO₂, from the density at the nucleus by a straight line that is fitted to the measured shifts of 27 sites. How well it ranks similar crystals hasn't been tested.", "Spin–orbit coupling is left out, which can move the gradients at and beside Sn. In our tests it moved some heavy elements' by next to nothing, and Bi's in Bi₂Se₃ by over half."], "structure": {"cell": {"a": 11.306, "b": 4.998, "c": 9.435, "beta": 96.1}, "sites": [["La", "4i", 0.0967, 0, 0.3621], ["La", "4i", 0.297, 0, 0.8881], ["La", "4i", 0.3961, 0, 0.3208], ["Ru", "4i", 0.2605, 0, 0.6279], ["Sn", "2a", 0, 0, 0]], "relaxed_in": "r²SCAN", "starting_structure": "a calculated one from the Alexandria database"}, "values": {"sites": {"Sn": {"isomer_shift_mm_per_s": 1.94, "quadrupole_splitting_mm_per_s": 0.4, "Vzz_1e21_V_per_m2": -4.63, "asymmetry": 0.49, "Vzz_axis": "at 27° to its shortest bond (to La)"}}}, "ground_state": {"method": "r²SCAN", "program": "dft", "energy_above_hull_meV_per_atom": 77, "magnetic_order": "none"}, "notes_on_the_results": {"notes": ["By Löwdin's projections, Sn's valence shell holds 1.45 s and 3.07 p electrons, of which the p orbital along the axis of Vzz holds 1.01 electrons, and the two across it 1.03 each on average. These counts move charge from anions to cations, so they compare only between sites with like neighbours, and to about 0.03 electron. In our tests an imbalance of under 0.2 electron followed the gradient poorly. In a few test crystals an s electron was worth about +3.6 mm/s of shift, and a p electron −0.4."]}, "run_times": {"this_property": ["r²SCAN single point with electric field gradients, 2 runs (9 atoms): 22 s (784 k-points) and 51 s (1,620 k-points) on 16 vCPUs (AMD EPYC).", "r²SCAN single point (9 atoms, 360 k-points): 14 s on 16 vCPUs (AMD EPYC).", "Together these used 23 vCPU-minutes."]}}